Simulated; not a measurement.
{"material": "amorphous Zn₀.₈Al₀.₂O₁.₁ on GaSb", "family": "amorphous insulators on silicon, germanium and other cubic channels", "design": {"channel": "GaSb", "host": "Zn", "guest": "Al", "share": 0.2, "nitrogen": 0}, "what": "one periodic stack of amorphous Zn₀.₈Al₀.₂O₁.₁ and GaSb(001), with two interfaces", "formula": "Al20Ga48Zn80O122Sb40", "method": "A stack is periodic, with two abrupt interfaces on GaSb(001), and has no native oxide, interlayer, hydrogen or fixed charge. Both of the channel's faces end in Ga. The insulator has just enough extra anions to take the electrons of the faces' cut bonds. The insulator was melted and quenched between the faces by the learned potential PET-MAD, with every mass set to 25 u, under restraints that keep the channel whole, its back bonds free of anions, the anions apart and the film unpolarised. Then r²SCAN relaxed it for up to about eight steps at one k-point, with the channel's inner planes held, and lined up the two sides by the potentials at their atoms. The insulator's edges are medians over 6 cells of the glass alone, which PET-MAD quenched and r²SCAN relaxed. They are from PBE0 with 1/ε∞ of exact exchange, in one snapshot of PET-MAD's zero-point and 300 K vibrations. The channel's edges are HSE06's at r²SCAN's lattice, with the valence edge raised as spin–orbit coupling raises r²SCAN's. The code is our DFT code, but for the channel's lattice and spin–orbit shift and the glass's ε∞, which are VASP's.", "check_against_measurements": {"summary": "This method failed its check, against internal photoemission from one group on 12 channels and photoemission from seven groups on silicon. Between channels, a change in the insulator's conduction edge over the channel's valence edge was 0.68 eV off (root mean square), where 0.5 was allowed and predicting no change gives 0.70. A change of insulator was 0.69 eV off for electrons, against 0.64, and 0.87 for holes, against 0.92. Without silica, both were about twice as far off as predicting no change. Against internal photoemission, the conduction edges of insulators other than silica lay 0.5 eV too low on silicon, on average, and 0.5 eV too high on germanium. Barriers for holes were 0.7 eV too high on average, and Al₂O₃'s and HfO₂'s on silicon 0.9 to 2.3 eV too high. Nine of the alloy channels weren't compared, SiGe among them. The channel's gap, which the barrier for electrons subtracts, is unchecked, as are the density, the permittivity and the bonds.", "properties": {}}, "caveats": ["The potential feels no long-range field, and it sets where the ions near the interface end up, and so the interface's dipole. Melting eight pairs again in r²SCAN moved their mean barriers by up to 0.7 eV, and the standard errors leave that out.", "A stack has a gap if r²SCAN gives it over 0.3 eV at its one k-point. The others are averaged in, and the mean is unsound if they are the majority.", "By our own rule, a cell is partly crystallised if its cations' strongest Bragg peak is over half a perfect crystal's. Glassy ones have 0.15 to 0.4 of it, and some lie between.", "The hybrid's gaps of these glasses can miss those of real films by about 2 eV either way. Silica's is 9.9 eV against a measured 8.9 (Afanas'ev and Stesmans, 2000)."], "this_stack": {"electron_barrier_ev": -0.151, "hole_barrier_ev": 3.556, "r2scan_gap_at_one_k_point_ev": 0.306}, "mean_of_all_stacks": {"electron_barrier_ev": 0.014, "hole_barrier_ev": 3.392, "percent_with_a_gap": 80.0}, "partly_crystallised": false, "strongest_bragg_peak_of_the_cations": 0.159, "mean_atom_of_the_channel_faces": {"bonds_to_insulator_anions": 2.125, "bonds_to_insulator_cations": 0.438, "bonds_along_the_face": 0.0, "share_with_under_four_bonds": 0.0}, "largest_force_left_ev_angstrom": 0.076, "quench_ps": 15.6, "structure_from_learned_potential": {"lattice_angstrom": [[12.272, 0.0, 0.0], [0.0, 12.272, 0.0], [0.0, 0.0, 36.478]], "sites_fractional": [["Ga", 0.0103, 0.0181, 0.4146], ["Ga", 0.2189, 0.2104, 0.4118], ["Ga", 0.9661, 0.4787, 0.4197], ["Ga", 0.2824, 0.7785, 0.4398], ["Ga", 0.4822, 0.9928, 0.4262], ["Ga", 0.7729, 0.2704, 0.4133], ["Ga", 0.5217, 0.5268, 0.4298], ["Ga", 0.7172, 0.7219, 0.4231], ["Sb", 0.1208, 0.3777, 0.3792], ["Sb", 0.3764, 0.1146, 0.3764], ["Sb", 0.132, 0.869, 0.3805], ["Sb", 0.3704, 0.6336, 0.3874], ["Sb", 0.6169, 0.382, 0.3816], ["Sb", 0.8728, 0.1256, 0.3728], ["Sb", 0.6176, 0.8741, 0.3821], ["Sb", 0.8667, 0.6263, 0.3792], ["Ga", 0.0024, 0.2528, 0.3352], ["Ga", 0.2438, 0.9925, 0.3359], ["Ga", 0.0028, 0.7539, 0.338], ["Ga", 0.2521, 0.5045, 0.3395], ["Ga", 0.4989, 0.25, 0.3375], ["Ga", 0.7437, 0.9938, 0.3368], ["Ga", 0.4956, 0.7483, 0.3391], ["Ga", 0.7465, 0.4985, 0.3369], ["Sb", 0.125, 0.125, 0.2944], ["Sb", 0.375, 0.375, 0.2944], ["Sb", 0.125, 0.625, 0.2944], ["Sb", 0.375, 0.875, 0.2944], ["Sb", 0.625, 0.125, 0.2944], ["Sb", 0.875, 0.375, 0.2944], ["Sb", 0.625, 0.625, 0.2944], ["Sb", 0.875, 0.875, 0.2944], ["Ga", 0.0, 0.0, 0.2523], ["Ga", 0.25, 0.25, 0.2523], ["Ga", 0.0, 0.5, 0.2523], ["Ga", 0.25, 0.75, 0.2523], ["Ga", 0.5, 0.0, 0.2523], ["Ga", 0.75, 0.25, 0.2523], ["Ga", 0.5, 0.5, 0.2523], ["Ga", 0.75, 0.75, 0.2523], ["Sb", 0.125, 0.375, 0.2103], ["Sb", 0.375, 0.125, 0.2103], ["Sb", 0.125, 0.875, 0.2103], ["Sb", 0.375, 0.625, 0.2103], ["Sb", 0.625, 0.375, 0.2103], ["Sb", 0.875, 0.125, 0.2103], ["Sb", 0.625, 0.875, 0.2103], ["Sb", 0.875, 0.625, 0.2103], ["Ga", 0.0, 0.25, 0.1682], ["Ga", 0.25, 0.0, 0.1682], ["Ga", 0.0, 0.75, 0.1682], ["Ga", 0.25, 0.5, 0.1682], ["Ga", 0.5, 0.25, 0.1682], ["Ga", 0.75, 0.0, 0.1682], ["Ga", 0.5, 0.75, 0.1682], ["Ga", 0.75, 0.5, 0.1682], ["Sb", 0.125, 0.125, 0.1262], ["Sb", 0.375, 0.375, 0.1262], ["Sb", 0.125, 0.625, 0.1262], ["Sb", 0.375, 0.875, 0.1262], ["Sb", 0.625, 0.125, 0.1262], ["Sb", 0.875, 0.375, 0.1262], ["Sb", 0.625, 0.625, 0.1262], ["Sb", 0.875, 0.875, 0.1262], ["Ga", 0.0051, 0.9981, 0.0837], ["Ga", 0.2561, 0.2502, 0.0826], ["Ga", 0.9955, 0.5065, 0.0835], ["Ga", 0.2507, 0.7531, 0.0799], ["Ga", 0.4985, 0.9973, 0.0839], ["Ga", 0.7523, 0.2533, 0.083], ["Ga", 0.4998, 0.4967, 0.0825], ["Ga", 0.746, 0.7522, 0.0842], ["Sb", 0.1399, 0.4014, 0.0429], ["Sb", 0.3691, 0.1101, 0.0415], ["Sb", 0.1198, 0.8832, 0.0352], ["Sb", 0.3833, 0.6257, 0.0386], ["Sb", 0.6231, 0.3691, 0.0391], ["Sb", 0.8944, 0.138, 0.0437], ["Sb", 0.6199, 0.8693, 0.0406], ["Sb", 0.8687, 0.6333, 0.0407], ["Ga", 0.0356, 0.2645, 0.0033], ["Ga", 0.2007, 0.0345, 0.9865], ["Ga", 0.95, 0.7941, 0.9975], ["Ga", 0.2571, 0.5197, 0.991], ["Ga", 0.5377, 0.1915, 0.0041], ["Ga", 0.7618, 0.0025, 0.0105], ["Ga", 0.522, 0.7215, 0.9918], ["Ga", 0.7257, 0.523, 0.9996], ["Al", 0.315, 0.871, 0.865], ["Zn", 0.627, 0.3723, 0.716], ["Zn", 0.4459, 0.9045, 0.5799], ["O", 0.3386, 0.6748, 0.6959], ["O", 0.6403, 0.2398, 0.9175], ["Zn", 0.8904, 0.7607, 0.9087], ["O", 0.1068, 0.1245, 0.4302], ["O", 0.9992, 0.3101, 0.8167], ["Zn", 0.6765, 0.0847, 0.6825], ["Zn", 0.6629, 0.7018, 0.4979], ["Zn", 0.7608, 0.2063, 0.747], ["Zn", 0.0472, 0.5561, 0.6627], ["Zn", 0.557, 0.9953, 0.8718], ["O", 0.1518, 0.6645, 0.557], ["O", 0.1203, 0.5278, 0.8199], ["Zn", 0.3848, 0.5615, 0.5925], ["Zn", 0.6986, 0.5994, 0.7113], ["O", 0.9639, 0.9884, 0.8129], ["Zn", 0.3841, 0.4374, 0.9145], ["O", 0.0233, 0.5507, 0.4608], ["Zn", 0.9154, 0.512, 0.5808], ["O", 0.3808, 0.6991, 0.6187], ["O", 0.5586, 0.049, 0.924], ["O", 0.8379, 0.3373, 0.8962], ["O", 0.959, 0.0436, 0.5767], ["Zn", 0.5355, 0.3628, 0.5117], ["O", 0.0038, 0.6875, 0.8734], ["O", 0.4403, 0.9008, 0.8842], ["O", 0.8553, 0.3213, 0.651], ["O", 0.1716, 0.2429, 0.7314], ["O", 0.6863, 0.6503, 0.5549], ["O", 0.0207, 0.4647, 0.6181], ["Zn", 0.6553, 0.9669, 0.8015], ["O", 0.8096, 0.1371, 0.8451], ["O", 0.5619, 0.6962, 0.8369], ["O", 0.1886, 0.6642, 0.7625], ["Zn", 0.2601, 0.1989, 0.7737], ["O", 0.731, 0.8565, 0.7755], ["Zn", 0.0652, 0.6149, 0.9353], ["O", 0.6176, 0.2145, 0.5147], ["O", 0.549, 0.5388, 0.6066], ["Zn", 0.1266, 0.9996, 0.8212], ["Al", 0.6703, 0.1156, 0.483], ["Zn", 0.8749, 0.9482, 0.6111], ["Zn", 0.1743, 0.1789, 0.6804], ["O", 0.4641, 0.7011, 0.7668], ["O", 0.7648, 0.1927, 0.4577], ["O", 0.9744, 0.8049, 0.5064], ["O", 0.2, 0.815, 0.6606], ["Zn", 0.53, 0.7143, 0.5585], ["O", 0.1784, 0.0409, 0.6002], ["O", 0.974, 0.3001, 0.9585], ["Zn", 0.615, 0.1069, 0.6055], ["O", 0.2504, 0.4451, 0.5063], ["Zn", 0.1322, 0.3941, 0.7284], ["O", 0.9467, 0.7149, 0.7809], ["Al", 0.8958, 0.4025, 0.9354], ["Zn", 0.2417, 0.7947, 0.7895], ["Zn", 0.1435, 0.1618, 0.4824], ["Zn", 0.5375, 0.5681, 0.7795], ["Zn", 0.2561, 0.545, 0.7927], ["O", 0.9881, 0.2157, 0.6173], ["O", 0.7614, 0.7465, 0.714], ["Al", 0.771, 0.437, 0.6488], ["Al", 0.8449, 0.1995, 0.6248], ["O", 0.5696, 0.8198, 0.518], ["Zn", 0.9025, 0.5649, 0.8726], ["O", 0.6935, 0.9218, 0.8538], ["Zn", 0.0996, 0.4615, 0.4948], ["Zn", 0.8935, 0.4315, 0.7191], ["O", 0.1638, 0.2981, 0.6476], ["Al", 0.5312, 0.1646, 0.7552], ["O", 0.7034, 0.3477, 0.8317], ["O", 0.3387, 0.7103, 0.4836], ["O", 0.5645, 0.6228, 0.6794], ["O", 0.1148, 0.8275, 0.8198], ["O", 0.6208, 0.6262, 0.4502], ["Al", 0.6599, 0.5188, 0.576], ["Zn", 0.0798, 0.9212, 0.487], ["O", 0.7687, 0.6736, 0.892], ["O", 0.6446, 0.4198, 0.5426], ["Zn", 0.1406, 0.5317, 0.5856], ["O", 0.9419, 0.9039, 0.8912], ["Al", 0.4746, 0.7738, 0.8083], ["O", 0.6319, 0.6253, 0.9756], ["O", 0.2773, 0.4453, 0.5882], ["O", 0.4142, 0.6221, 0.5443], ["Al", 0.0143, 0.3074, 0.5371], ["O", 0.5887, 0.4925, 0.8957], ["O", 0.622, 0.2106, 0.7199], ["O", 0.8134, 0.527, 0.6838], ["O", 0.9753, 0.504, 0.9156], ["Zn", 0.6806, 0.766, 0.8615], ["Zn", 0.2006, 0.9851, 0.7289], ["O", 0.303, 0.0089, 0.9501], ["O", 0.8113, 0.0792, 0.6476], ["O", 0.5624, 0.8211, 0.5965], ["O", 0.2319, 0.9922, 0.8601], ["Zn", 0.0139, 0.7265, 0.5484], ["O", 0.6359, 0.4074, 0.6635], ["Zn", 0.3137, 0.2591, 0.9672], ["O", 0.4098, 0.4905, 0.8049], ["Zn", 0.4371, 0.9309, 0.9376], ["O", 0.4634, 0.4508, 0.4724], ["O", 0.9058, 0.6689, 0.5785], ["O", 0.2025, 0.6214, 0.9588], ["Zn", 0.2817, 0.7245, 0.538], ["Zn", 0.8987, 0.2643, 0.4754], ["O", 0.4603, 0.2112, 0.9612], ["O", 0.8571, 0.9114, 0.983], ["O", 0.1221, 0.2381, 0.5592], ["O", 0.457, 0.0596, 0.7346], ["O", 0.7597, 0.99, 0.7125], ["O", 0.0807, 0.0229, 0.9476], ["Al", 0.4056, 0.3954, 0.7679], ["Zn", 0.2241, 0.9861, 0.5527], ["O", 0.0941, 0.8612, 0.7328], ["O", 0.767, 0.3706, 0.7454], ["O", 0.6344, 0.1217, 0.7867], ["O", 0.2762, 0.0504, 0.6824], ["Zn", 0.0758, 0.1837, 0.934], ["Zn", 0.2614, 0.4169, 0.6412], ["Zn", 0.3629, 0.5593, 0.4981], ["Zn", 0.7927, 0.7108, 0.772], ["O", 0.01, 0.4767, 0.7558], ["Zn", 0.0488, 0.8231, 0.6823], ["O", 0.3816, 0.8974, 0.4482], ["O", 0.7842, 0.8728, 0.5744], ["O", 0.1958, 0.5762, 0.6448], ["Zn", 0.0015, 0.8669, 0.7783], ["O", 0.0544, 0.0662, 0.6921], ["Al", 0.7003, 0.8694, 0.7282], ["O", 0.5046, 0.91, 0.7953], ["O", 0.2518, 0.251, 0.8237], ["Zn", 0.1941, 0.98, 0.9123], ["Zn", 0.6757, 0.3676, 0.8883], ["Al", 0.0701, 0.1318, 0.5885], ["O", 0.9236, 0.8734, 0.6554], ["O", 0.5349, 0.0354, 0.5657], ["Zn", 0.3603, 0.5203, 0.7083], ["Al", 0.5021, 0.195, 0.9132], ["O", 0.5046, 0.4535, 0.7378], ["O", 0.2735, 0.2242, 0.4587], ["O", 0.319, 0.8795, 0.7476], ["O", 0.5546, 0.8635, 0.7193], ["O", 0.9037, 0.1649, 0.754], ["Zn", 0.8482, 0.7254, 0.6689], ["Al", 0.0108, 0.4508, 0.8034], ["O", 0.1646, 0.0668, 0.7743], ["O", 0.3175, 0.4126, 0.9627], ["Zn", 0.6543, 0.1958, 0.8342], ["Al", 0.5317, 0.4997, 0.653], ["Zn", 0.2623, 0.3348, 0.5512], ["Zn", 0.0817, 0.8255, 0.8752], ["O", 0.1436, 0.0374, 0.5135], ["Zn", 0.0332, 0.6999, 0.4707], ["O", 0.7406, 0.7079, 0.6304], ["Zn", 0.4287, 0.0688, 0.6809], ["O", 0.0495, 0.295, 0.4898], ["O", 0.7695, 0.7727, 0.4675], ["O", 0.1471, 0.8002, 0.4608], ["Al", 0.7789, 0.732, 0.5849], ["O", 0.3449, 0.7822, 0.8286], ["Zn", 0.4333, 0.8448, 0.4945], ["O", 0.1699, 0.1938, 0.9791], ["Al", 0.4564, 0.9237, 0.7498], ["O", 0.9755, 0.7371, 0.9521], ["Zn", 0.9287, 0.9768, 0.9397], ["O", 0.5511, 0.0863, 0.6518], ["Zn", 0.0516, 0.6722, 0.8218], ["Zn", 0.3789, 0.2264, 0.8497], ["Zn", 0.5811, 0.72, 0.6356], ["Zn", 0.2311, 0.7629, 0.7216], ["O", 0.2801, 0.4419, 0.7465], ["Zn", 0.4842, 0.7193, 0.7142], ["O", 0.9542, 0.9844, 0.4601], ["O", 0.3997, 0.2778, 0.529], ["O", 0.3343, 0.8792, 0.5449], ["Zn", 0.7476, 0.4513, 0.7923], ["Zn", 0.8475, 0.8962, 0.4837], ["O", 0.4007, 0.4547, 0.6624], ["O", 0.6658, 0.1101, 0.9874], ["O", 0.0381, 0.1827, 0.8846], ["Zn", 0.3155, 0.6979, 0.9283], ["O", 0.37, 0.5807, 0.8975], ["Zn", 0.8793, 0.1799, 0.8926], ["O", 0.6943, 0.5838, 0.7678], ["Zn", 0.8569, 0.0869, 0.5417], ["Zn", 0.0491, 0.1405, 0.7408], ["O", 0.0252, 0.4078, 0.6886], ["O", 0.3949, 0.2872, 0.8987], ["Zn", 0.2017, 0.9638, 0.6446], ["Al", 0.0198, 0.3388, 0.6441], ["Zn", 0.6586, 0.9258, 0.5467], ["Zn", 0.9048, 0.0109, 0.687], ["O", 0.8723, 0.3692, 0.4354], ["O", 0.5171, 0.153, 0.8608], ["Zn", 0.7284, 0.2877, 0.5482], ["Zn", 0.9089, 0.1358, 0.8039], ["Zn", 0.3415, 0.3413, 0.4784], ["Zn", 0.035, 0.6387, 0.7433], ["Al", 0.2781, 0.6931, 0.6506], ["O", 0.7725, 0.474, 0.6018], ["O", 0.9956, 0.6727, 0.6921], ["O", 0.7502, 0.0189, 0.5105], ["O", 0.2273, 0.8122, 0.8995], ["O", 0.7833, 0.471, 0.956], ["O", 0.0172, 0.4489, 0.5439], ["O", 0.4271, 0.2541, 0.7715], ["O", 0.5573, 0.0523, 0.4643], ["Al", 0.6819, 0.1166, 0.939], ["Zn", 0.4926, 0.5867, 0.867], ["O", 0.8845, 0.4961, 0.8244], ["Zn", 0.8505, 0.9733, 0.854], ["O", 0.8144, 0.0823, 0.9272], ["O", 0.7396, 0.1919, 0.5908], ["Zn", 0.1161, 0.2457, 0.8461], ["Zn", 0.8618, 0.3366, 0.8431], ["Zn", 0.483, 0.1506, 0.5357], ["O", 0.8805, 0.2486, 0.5326], ["Zn", 0.6825, 0.5784, 0.926], ["O", 0.4386, 0.7796, 0.955]]}, "structure_after_r2scan": {"lattice_angstrom": [[12.272, 0.0, 0.0], [0.0, 12.272, 0.0], [0.0, 0.0, 36.478]], "sites_fractional": [["Ga", 0.0126, 0.0147, 0.4136], ["Ga", 0.2192, 0.2079, 0.4109], ["Ga", 0.9686, 0.4735, 0.4194], ["Ga", 0.289, 0.7679, 0.4394], ["Ga", 0.4814, 0.9895, 0.4289], ["Ga", 0.7775, 0.266, 0.412], ["Ga", 0.5259, 0.5181, 0.4296], ["Ga", 0.7188, 0.7159, 0.4238], ["Sb", 0.123, 0.3758, 0.3792], ["Sb", 0.378, 0.1107, 0.3773], ["Sb", 0.1361, 0.8669, 0.3803], ["Sb", 0.3759, 0.6279, 0.3882], ["Sb", 0.6197, 0.3779, 0.3817], ["Sb", 0.876, 0.1223, 0.3717], ["Sb", 0.6199, 0.8732, 0.3846], ["Sb", 0.8684, 0.6239, 0.38], ["Ga", 0.0036, 0.2532, 0.3346], ["Ga", 0.2446, 0.9925, 0.3354], ["Ga", 0.003, 0.7538, 0.338], ["Ga", 0.2525, 0.504, 0.3392], ["Ga", 0.498, 0.2481, 0.3375], ["Ga", 0.7426, 0.9923, 0.3366], ["Ga", 0.4971, 0.7492, 0.3398], ["Ga", 0.747, 0.4983, 0.3369], ["Sb", 0.125, 0.125, 0.2944], ["Sb", 0.375, 0.375, 0.2944], ["Sb", 0.125, 0.625, 0.2944], ["Sb", 0.375, 0.875, 0.2944], ["Sb", 0.625, 0.125, 0.2944], ["Sb", 0.875, 0.375, 0.2944], ["Sb", 0.625, 0.625, 0.2944], ["Sb", 0.875, 0.875, 0.2944], ["Ga", 0.0, 0.0, 0.2523], ["Ga", 0.25, 0.25, 0.2523], ["Ga", 0.0, 0.5, 0.2523], ["Ga", 0.25, 0.75, 0.2523], ["Ga", 0.5, 0.0, 0.2523], ["Ga", 0.75, 0.25, 0.2523], ["Ga", 0.5, 0.5, 0.2523], ["Ga", 0.75, 0.75, 0.2523], ["Sb", 0.125, 0.375, 0.2103], ["Sb", 0.375, 0.125, 0.2103], ["Sb", 0.125, 0.875, 0.2103], ["Sb", 0.375, 0.625, 0.2103], ["Sb", 0.625, 0.375, 0.2103], ["Sb", 0.875, 0.125, 0.2103], ["Sb", 0.625, 0.875, 0.2103], ["Sb", 0.875, 0.625, 0.2103], ["Ga", 0.0, 0.25, 0.1682], ["Ga", 0.25, 0.0, 0.1682], ["Ga", 0.0, 0.75, 0.1682], ["Ga", 0.25, 0.5, 0.1682], ["Ga", 0.5, 0.25, 0.1682], ["Ga", 0.75, 0.0, 0.1682], ["Ga", 0.5, 0.75, 0.1682], ["Ga", 0.75, 0.5, 0.1682], ["Sb", 0.125, 0.125, 0.1262], ["Sb", 0.375, 0.375, 0.1262], ["Sb", 0.125, 0.625, 0.1262], ["Sb", 0.375, 0.875, 0.1262], ["Sb", 0.625, 0.125, 0.1262], ["Sb", 0.875, 0.375, 0.1262], ["Sb", 0.625, 0.625, 0.1262], ["Sb", 0.875, 0.875, 0.1262], ["Ga", 0.0062, 0.9965, 0.084], ["Ga", 0.2562, 0.2497, 0.0831], ["Ga", 0.9954, 0.5068, 0.084], ["Ga", 0.2517, 0.7509, 0.0801], ["Ga", 0.4995, 0.9956, 0.0838], ["Ga", 0.7525, 0.2524, 0.0834], ["Ga", 0.5006, 0.4943, 0.0828], ["Ga", 0.7463, 0.7513, 0.0844], ["Sb", 0.1374, 0.3976, 0.0436], ["Sb", 0.367, 0.1086, 0.0408], ["Sb", 0.1183, 0.8779, 0.0354], ["Sb", 0.3829, 0.6212, 0.0386], ["Sb", 0.6218, 0.3647, 0.0389], ["Sb", 0.8921, 0.1334, 0.0438], ["Sb", 0.6188, 0.8663, 0.0402], ["Sb", 0.8677, 0.6302, 0.0408], ["Ga", 0.0323, 0.258, 0.0051], ["Ga", 0.1981, 0.0262, 0.9872], ["Ga", 0.9494, 0.7878, 0.9978], ["Ga", 0.2543, 0.51, 0.9926], ["Ga", 0.5381, 0.1889, 0.0032], ["Ga", 0.7621, 0.9975, 0.0104], ["Ga", 0.5227, 0.717, 0.9925], ["Ga", 0.725, 0.5181, 0.0011], ["Al", 0.3128, 0.8597, 0.8661], ["Zn", 0.6227, 0.3489, 0.716], ["Zn", 0.4525, 0.9045, 0.5773], ["O", 0.3308, 0.6508, 0.6988], ["O", 0.6382, 0.2298, 0.9164], ["Zn", 0.8927, 0.7511, 0.909], ["O", 0.1055, 0.1242, 0.4293], ["O", 0.9931, 0.2884, 0.8164], ["Zn", 0.6707, 0.0623, 0.68], ["Zn", 0.6622, 0.6896, 0.4984], ["Zn", 0.7529, 0.1834, 0.7486], ["Zn", 0.0454, 0.5358, 0.6634], ["Zn", 0.5551, 0.9849, 0.8726], ["O", 0.1497, 0.6523, 0.5593], ["O", 0.1156, 0.5048, 0.8207], ["Zn", 0.386, 0.5396, 0.5928], ["Zn", 0.6934, 0.5783, 0.7118], ["O", 0.9612, 0.9767, 0.8121], ["Zn", 0.3707, 0.4262, 0.916], ["O", 0.0259, 0.5394, 0.4618], ["Zn", 0.9147, 0.5, 0.582], ["O", 0.3914, 0.6666, 0.6251], ["O", 0.5543, 0.0414, 0.9243], ["O", 0.8365, 0.3285, 0.8975], ["O", 0.9608, 0.0263, 0.5758], ["Zn", 0.5425, 0.3516, 0.5114], ["O", 0.0036, 0.6747, 0.8726], ["O", 0.4374, 0.8921, 0.8847], ["O", 0.8534, 0.3033, 0.6519], ["O", 0.1652, 0.22, 0.7313], ["O", 0.6809, 0.6382, 0.5562], ["O", 0.0187, 0.4462, 0.6187], ["Zn", 0.6522, 0.9494, 0.8011], ["O", 0.8104, 0.1288, 0.8457], ["O", 0.5597, 0.6874, 0.8392], ["O", 0.1814, 0.6438, 0.7655], ["Zn", 0.2546, 0.1759, 0.7735], ["O", 0.7266, 0.8389, 0.7746], ["Zn", 0.0639, 0.605, 0.937], ["O", 0.6303, 0.2099, 0.5129], ["O", 0.547, 0.5131, 0.6069], ["Zn", 0.1226, 0.9826, 0.8212], ["Al", 0.6796, 0.109, 0.4822], ["Zn", 0.8723, 0.934, 0.6103], ["Zn", 0.1685, 0.1563, 0.6803], ["O", 0.4606, 0.6802, 0.7691], ["O", 0.7731, 0.1809, 0.4554], ["O", 0.9825, 0.7939, 0.5066], ["O", 0.1987, 0.7926, 0.6592], ["Zn", 0.5274, 0.7057, 0.5603], ["O", 0.1773, 0.0237, 0.6003], ["O", 0.9711, 0.2914, 0.9597], ["Zn", 0.6084, 0.0999, 0.6026], ["O", 0.2553, 0.434, 0.5064], ["Zn", 0.1266, 0.3715, 0.729], ["O", 0.9406, 0.6973, 0.7815], ["Al", 0.8942, 0.3945, 0.9367], ["Zn", 0.2391, 0.7773, 0.7908], ["Zn", 0.1485, 0.1521, 0.4813], ["Zn", 0.5301, 0.5444, 0.7806], ["Zn", 0.2511, 0.5208, 0.7931], ["O", 0.9847, 0.1979, 0.6172], ["O", 0.7571, 0.7248, 0.7144], ["Al", 0.7684, 0.4184, 0.6496], ["Al", 0.8414, 0.1834, 0.6251], ["O", 0.569, 0.8076, 0.5189], ["Zn", 0.9004, 0.5538, 0.8732], ["O", 0.6917, 0.9131, 0.8532], ["Zn", 0.1046, 0.448, 0.4939], ["Zn", 0.8888, 0.4077, 0.7197], ["O", 0.16, 0.2767, 0.6478], ["Al", 0.527, 0.1425, 0.7544], ["O", 0.6984, 0.3329, 0.8322], ["O", 0.3395, 0.6994, 0.485], ["O", 0.558, 0.5983, 0.6811], ["O", 0.11, 0.8115, 0.8193], ["O", 0.6224, 0.6193, 0.4502], ["Al", 0.6597, 0.5049, 0.5768], ["Zn", 0.0872, 0.9098, 0.4849], ["O", 0.7715, 0.6665, 0.8916], ["O", 0.6515, 0.4106, 0.542], ["Zn", 0.1382, 0.5093, 0.583], ["O", 0.9423, 0.8944, 0.8907], ["Al", 0.4718, 0.7584, 0.8095], ["O", 0.6336, 0.6214, 0.9765], ["O", 0.2762, 0.4257, 0.5876], ["O", 0.4112, 0.612, 0.5465], ["Al", 0.0184, 0.2948, 0.5375], ["O", 0.6009, 0.4916, 0.895], ["O", 0.6174, 0.1875, 0.7188], ["O", 0.8097, 0.5065, 0.6851], ["O", 0.9736, 0.4956, 0.9165], ["Zn", 0.6815, 0.7571, 0.8617], ["Zn", 0.196, 0.9623, 0.7278], ["O", 0.2998, 0.0045, 0.95], ["O", 0.8091, 0.0605, 0.6464], ["O", 0.5503, 0.8106, 0.5993], ["O", 0.2266, 0.9784, 0.8601], ["Zn", 0.0106, 0.7153, 0.5497], ["O", 0.6338, 0.3865, 0.6639], ["Zn", 0.3115, 0.2475, 0.9731], ["O", 0.4022, 0.4654, 0.8041], ["Zn", 0.4341, 0.9247, 0.9385], ["O", 0.4683, 0.4427, 0.4726], ["O", 0.9009, 0.6572, 0.5798], ["O", 0.2012, 0.6121, 0.96], ["Zn", 0.2784, 0.7111, 0.5385], ["Zn", 0.9054, 0.2552, 0.4738], ["O", 0.4578, 0.2077, 0.9604], ["O", 0.8552, 0.9031, 0.9829], ["O", 0.124, 0.2225, 0.5597], ["O", 0.4542, 0.0376, 0.7331], ["O", 0.7526, 0.967, 0.7103], ["O", 0.0784, 0.0151, 0.9475], ["Al", 0.3993, 0.3715, 0.7674], ["Zn", 0.2229, 0.974, 0.5519], ["O", 0.0895, 0.8381, 0.7319], ["O", 0.7612, 0.3486, 0.7463], ["O", 0.6327, 0.1053, 0.7861], ["O", 0.2726, 0.0287, 0.6815], ["Zn", 0.0728, 0.1768, 0.9361], ["Zn", 0.2574, 0.3956, 0.6406], ["Zn", 0.369, 0.5493, 0.4989], ["Zn", 0.7866, 0.692, 0.7724], ["O", 0.0043, 0.4566, 0.7563], ["Zn", 0.0461, 0.801, 0.6809], ["O", 0.384, 0.8898, 0.45], ["O", 0.7784, 0.8593, 0.5747], ["O", 0.1954, 0.5532, 0.6467], ["Zn", 0.9966, 0.8493, 0.779], ["O", 0.0491, 0.0436, 0.6926], ["Al", 0.6939, 0.8476, 0.7275], ["O", 0.501, 0.8926, 0.7941], ["O", 0.2484, 0.2358, 0.8226], ["Zn", 0.1909, 0.9709, 0.9127], ["Zn", 0.6738, 0.3598, 0.8894], ["Al", 0.0701, 0.1165, 0.5887], ["O", 0.9204, 0.8531, 0.6544], ["O", 0.5399, 0.0281, 0.5608], ["Zn", 0.3564, 0.4947, 0.7077], ["Al", 0.4988, 0.1886, 0.9127], ["O", 0.5003, 0.4296, 0.7382], ["O", 0.277, 0.2169, 0.4576], ["O", 0.3142, 0.8576, 0.7471], ["O", 0.5483, 0.8393, 0.7187], ["O", 0.8974, 0.1443, 0.7537], ["Zn", 0.8405, 0.7078, 0.6686], ["Al", 0.0053, 0.4304, 0.804], ["O", 0.1617, 0.0438, 0.7733], ["O", 0.3078, 0.3995, 0.9637], ["Zn", 0.6522, 0.1808, 0.8344], ["Al", 0.5279, 0.4773, 0.6536], ["Zn", 0.2719, 0.3185, 0.549], ["Zn", 0.0807, 0.8125, 0.8754], ["O", 0.149, 0.0265, 0.5117], ["Zn", 0.0415, 0.6874, 0.4713], ["O", 0.728, 0.6932, 0.6312], ["Zn", 0.4255, 0.0499, 0.6796], ["O", 0.0542, 0.286, 0.4902], ["O", 0.7698, 0.7634, 0.469], ["O", 0.1521, 0.7881, 0.4593], ["Al", 0.7722, 0.7194, 0.5864], ["O", 0.3422, 0.7705, 0.8296], ["Zn", 0.4313, 0.8332, 0.4962], ["O", 0.1642, 0.1847, 0.9815], ["Al", 0.4513, 0.9026, 0.7489], ["O", 0.9777, 0.7314, 0.9522], ["Zn", 0.928, 0.9662, 0.94], ["O", 0.5454, 0.0684, 0.6491], ["Zn", 0.0516, 0.6534, 0.8218], ["Zn", 0.3789, 0.2201, 0.8481], ["Zn", 0.5631, 0.7011, 0.6365], ["Zn", 0.2228, 0.7384, 0.7237], ["O", 0.2743, 0.4184, 0.7458], ["Zn", 0.4783, 0.6942, 0.7162], ["O", 0.9603, 0.9758, 0.4596], ["O", 0.4066, 0.2617, 0.5258], ["O", 0.3343, 0.8668, 0.5457], ["Zn", 0.7424, 0.4333, 0.7928], ["Zn", 0.8576, 0.8817, 0.4815], ["O", 0.3985, 0.426, 0.6627], ["O", 0.6641, 0.1053, 0.9869], ["O", 0.0371, 0.1778, 0.8862], ["Zn", 0.3139, 0.6908, 0.9312], ["O", 0.3696, 0.5716, 0.9004], ["Zn", 0.8786, 0.1712, 0.8945], ["O", 0.6873, 0.5645, 0.7686], ["Zn", 0.8673, 0.0733, 0.5387], ["Zn", 0.0428, 0.1179, 0.7412], ["O", 0.0215, 0.3868, 0.6893], ["O", 0.3987, 0.284, 0.8958], ["Zn", 0.2029, 0.9405, 0.6431], ["Al", 0.0167, 0.32, 0.6446], ["Zn", 0.6639, 0.9178, 0.5431], ["Zn", 0.8993, 0.9898, 0.6865], ["O", 0.8766, 0.3622, 0.435], ["O", 0.5142, 0.1409, 0.8601], ["Zn", 0.7341, 0.2777, 0.5485], ["Zn", 0.9127, 0.129, 0.8047], ["Zn", 0.3479, 0.3332, 0.4767], ["Zn", 0.0265, 0.6188, 0.7441], ["Al", 0.2778, 0.6691, 0.6528], ["O", 0.7721, 0.4607, 0.6031], ["O", 0.9917, 0.6525, 0.6922], ["O", 0.7563, 0.0092, 0.5088], ["O", 0.225, 0.8021, 0.9004], ["O", 0.7839, 0.4649, 0.9575], ["O", 0.0216, 0.4367, 0.5453], ["O", 0.4213, 0.23, 0.7708], ["O", 0.5495, 0.0541, 0.4701], ["Al", 0.6788, 0.1075, 0.9387], ["Zn", 0.4953, 0.5842, 0.8726], ["O", 0.8816, 0.4784, 0.8253], ["Zn", 0.8497, 0.966, 0.8546], ["O", 0.8104, 0.0692, 0.9264], ["O", 0.7357, 0.1846, 0.5918], ["Zn", 0.1162, 0.2328, 0.8472], ["Zn", 0.8563, 0.3216, 0.8446], ["Zn", 0.4906, 0.1282, 0.5216], ["O", 0.8854, 0.2351, 0.5325], ["Zn", 0.6885, 0.5739, 0.928], ["O", 0.4386, 0.7734, 0.9553]]}, "definitions": "The barrier for holes is the channel's valence edge less the insulator's, and that for electrons is the insulator's conduction edge less the channel's. By our own rule, the glass's valence edge passes over one filled level for every 20 anions, which in oxides usually puts it 0.2 to 0.7 eV under the highest, and with nitrogen can put it further. Its conduction edge passes over up to as many empty levels that are spread over fewer than ten atoms.", "run_times": ["r²SCAN and HSE06 on the channel's crystal in our DFT code (8 atoms): 64 s on 16 vCPUs (AMD EPYC).", "melt, quench and vibrations of the glass with PET-MAD, 6 runs (147 atoms): 2,968 to 3,508 s each on 4 vCPUs (AMD EPYC, Intel Xeon).", "r²SCAN relaxation of the glass in our DFT code, 6 runs (147 atoms): 330 to 1,006 s each on 16 vCPUs (Intel Xeon).", "levels of the glass in our DFT code, once with HSE06 and twice with dielectric-dependent PBE0, 6 runs (147 atoms): 983 to 1,627 s each on 16 vCPUs (Intel Xeon).", "melt and quench of the insulator on the channel with PET-MAD, 10 runs (310 atoms): 1,059 to 1,862 s each on 16 vCPUs (AMD EPYC, Intel Xeon).", "r²SCAN relaxation of the stack in our DFT code, 10 runs (310 atoms): 411 to 1,276 s each on 16 vCPUs (AMD EPYC, Intel Xeon)."]}